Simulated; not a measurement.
{"formula": "Cu3Au2", "space_group": "C2/m", "property": "electric field gradients and quadrupole couplings", "method": {"name": "r²SCAN", "program": "dft", "known_error": "These runs use's own PAW data, which differ from the ground state's."}, "notes": ["The gradients are for atoms at rest. Vzz is the tensor's principal value of largest size. A coupling is the size of eQVzz/h, for the isotope's tabulated quadrupole moment Q (Stone, IAEA, INDC(NDS)-0833, 2021). A site's number counts its element's sites in the structure's order.", "Spin–orbit coupling is left out, which can move the gradients at and beside Au. In our tests it moved some heavy elements' by next to nothing, and Bi's in Bi₂Se₃ by over half."], "caution": "Some of these results are doubtful; see the notes after them.", "structure": {"cell": {"a": 8.503, "b": 3.797, "c": 6.021, "beta": 133.78}, "sites": [["Cu", "2a", 0, 0, 0], ["Cu", "4i", 0.1984, 0, 0.5944], ["Au", "4i", 0.412, 0, 0.2022]], "relaxed_in": "r²SCAN", "starting_structure": "a calculated one from the Alexandria database"}, "values": {"sites": {"Cu1": {"Vzz_1e21_V_per_m2": 1.79, "asymmetry": 0.05, "isotope": "63Cu", "quadrupole_coupling_size_MHz": 9.52, "highest_NQR_line_MHz": 4.76}, "Cu2": {"Vzz_1e21_V_per_m2": -0.63, "asymmetry": 0.55, "isotope": "63Cu", "quadrupole_coupling_size_MHz": 3.37, "highest_NQR_line_MHz": 1.77}, "Au": {"Vzz_1e21_V_per_m2": -3.28, "asymmetry": 0.37, "Vzz_axis": "at 58° to its shortest bond (to Cu)", "isotope": "197Au", "quadrupole_coupling_size_MHz": 43.4, "highest_NQR_line_MHz": 22.2}}}, "ground_state": {"method": "r²SCAN", "program": "dft", "energy_above_hull_meV_per_atom": 18, "magnetic_order": "none"}, "notes_on_the_results": {"notes": ["By Löwdin's projections in the DFT code, Au's d orbitals hold 9.76 electrons, and dxy + dx²−y² − (dxz + dyz)/2 − dz² is 0.00, with z along the axis of Vzz. These counts move charge from anions to cations, so they compare only between sites with like neighbours, and to about 0.03 electron. A positive imbalance makes Vzz more positive, but uneven p orbitals, which aren't counted, often outweigh it.", "The gradient at Au is less sure than the known error says. Those of linear gold(I) were 11 to 38% too small, and those of square-planar gold(III) up to 1.9 mm/s off, most of all where the measured one is near zero.", "At Cu1 and Cu2, a coarser mesh of k-points may change the gradient by up to a quarter, or by 0.04 × 10²¹ V/m² where it is small.", "The remaining notes are on the crystal's structure and ground state.", "Another structure of this formula, one from OQMD in space group P4/m, lies 9 meV per atom below the crystal."]}, "run_times": {"this_property": ["r²SCAN single point with electric field gradients (5 atoms, 6,000 k-points): 46 s on 16 vCPUs (Intel Xeon).", "r²SCAN single point with electric field gradients on a coarser k-mesh as a check (5 atoms, 2,808 k-points): 54 s on 4 vCPUs (Intel Xeon).", "r²SCAN single point (5 atoms, 1,296 k-points): 39 s on 4 vCPUs (AMD EPYC).", "Together these used 18 vCPU-minutes."]}}